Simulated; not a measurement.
{"formula": "CsTlF3", "space_group": "Fm-3m", "property": "effective masses", "method": {"name": "r²SCAN without spin–orbit coupling or phonons, as the bare bands' conductivity masses, averaged over each edge's carriers at 300 K", "program": "The DFT code and BoltzTraP2 26.3.1", "known_error": "In our tests against HSE06 with spin–orbit coupling, r²SCAN's mean masses were 8% off for the electrons of 12 semiconductors and 13% off for the holes of nine, which were mostly too light."}, "notes": ["The distance to the next band is the least at one k-point, among the states within 0.1 eV of the edge.", "Spin–orbit coupling on its heavy atoms can change the masses markedly.", "The remaining notes are on the crystal's structure and ground state.", "The gap of a halide in r²SCAN is typically 25 to 35% too narrow, by our tests."], "structure": {"cell": {"a": 9.574}, "sites": [["Cs", "8c", 0.25, 0.25, 0.25], ["Tl", "4a", 0, 0, 0], ["Tl", "4b", 0.5, 0.5, 0.5], ["F", "24e", 0.2269, 0, 0]], "relaxed_in": "r²SCAN", "starting_structure": "a calculated one from the Materials Project"}, "values": {"electron_mass_mₑ": 0.72, "electron_density_of_states_mass_mₑ": 1.8, "effective_density_of_conduction_states_at_300_K_per_cm3": 6e+19, "conduction_bottom_at": "L", "distance_to_the_next_conduction_band_eV": 3.27, "hole_mass_mₑ": 1.0, "hole_density_of_states_mass_mₑ": 3.7, "effective_density_of_valence_states_at_300_K_per_cm3": 1.8e+20, "valence_top_at": "X", "distance_to_the_next_valence_band_eV": 1.93}, "ground_state": {"method": "r²SCAN", "program": "dft", "energy_above_hull_meV_per_atom": 0, "magnetic_order": "none"}, "run_times": {"this_property": ["r²SCAN single point with band energies, 2 runs (10 atoms, 4×4×4 k-mesh): 7 s (bands at 16 k-points) and 14 s (bands at 88 k-points) on 4 vCPUs (AMD EPYC).", "r²SCAN single point with band energies, 4 runs (10 atoms, 4×4×4 k-mesh): from 8 s (bands at 197 k-points) to 12 s (bands at 320 k-points) on 16 vCPUs (AMD EPYC), summing to 37 s.", "BoltzTraP2, band interpolation and Boltzmann transport (10 atoms, 2 bands, 384 irreducible k-points): 8 s on 4 vCPUs (AMD EPYC).", "Together these used 12 vCPU-minutes."]}}